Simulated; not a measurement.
{"formula": "CoAs3", "space_group": "Im-3", "property": "the gap, split-off energies, and Rashba and valley splittings of an insulator", "method": {"name": "a study of the band edges with spin–orbit coupling, starting from the crystal as relaxed in r²SCAN", "program": "dft", "settings": {"functional": "r2SCAN"}, "run_in": "r²SCAN with spin–orbit coupling", "as_run": ["The DFT code calculated the crystal again in r²SCAN with spin–orbit coupling, self-consistently and with no atom moved."], "in_general": "The DFT code finds the band edges self-consistently with spin–orbit coupling, on the ground state's structure. A Rashba or other linear coefficient is half the slope at which the spins' branches part, from where time reversal joins them. In r²SCAN, split-off energies lie typically 5% under the measurements in Carrier and Wei (arXiv:cond-mat/0403409). One giant Rashba splitting matches Sakano's photoemission (arXiv:1205.3005). The gaps are too narrow. The DFT code gives the levels and spins. Our own scripts take their differences and slopes, and take the crystal field out of a split-off energy by Hopfield's model."}, "notes": ["The DFT code calculated the crystal again in r²SCAN with spin–orbit coupling, self-consistently and with no atom moved.", "The crystal has an inversion, which with time reversal keeps every level twofold, so no band's spins are split."], "values": {"band_gap_with_spin–orbit_coupling_in_r²SCAN_in_eV": 0.17, "split-off_energy_of_the_valence_edge_in_r²SCAN_in_eV": null, "spin_splitting_at_the_valence_edge_in_r²SCAN_in_meV": 0, "linear_coefficient_of_the_valence_edge's_spin_splitting_in_r²SCAN_in_eV_Å": 0, "share_of_Rashba's_pattern_in_the_valence_edge's_spins_in_r²SCAN_in_%": 0, "share_of_the_valence_edge's_spins_on_one_axis_in_r²SCAN_in_%": null, "overall_share_of_the_valence_edge's_spins_on_one_axis_in_r²SCAN_in_%": null, "split-off_energy_of_the_conduction_edge_in_r²SCAN_in_eV": null, "spin_splitting_at_the_conduction_edge_in_r²SCAN_in_meV": 0, "linear_coefficient_of_the_conduction_edge's_spin_splitting_in_r²SCAN_in_eV_Å": 0, "share_of_Rashba's_pattern_in_the_conduction_edge's_spins_in_r²SCAN_in_%": 0, "share_of_the_conduction_edge's_spins_on_one_axis_in_r²SCAN_in_%": null, "overall_share_of_the_conduction_edge's_spins_on_one_axis_in_r²SCAN_in_%": null, "valley_splitting_of_the_valence_edge_in_r²SCAN_in_meV": 0}, "structure": {"cell": {"a": 8.201}, "sites": [["Co", "8c", 0.25, 0.25, 0.25], ["As", "24g", 0, 0.1507, 0.3418]], "relaxed_in": "r²SCAN", "starting_structure": "a measured one from the Crystallography Open Database"}, "notes_on_the_results": {"notes": ["Band gap with the coupling: 0.17 eV, direct, at Γ, against 0.18 eV without it.", "Without the coupling, the conduction edge at Γ is a threefold level. With it, the second pair of levels there lies under 1 meV higher than the first, and the third 21 meV higher. The closest fit to one threefold level has a split-off energy of 21 meV, with the reverse of the coupling's sign in p orbitals. That doesn't count as a value, since without the coupling another level lies only 261 meV beyond it, and may be among those pairs.", "Without the coupling, the valence edge isn't a threefold level that lies clear of the other bands, so it gets no split-off energy."]}, "run_times": {"this_calculation": ["r²SCAN+SOC single point with band energies (16 atoms, 4×4×4 k-mesh, with a search for the band edges over many further k-points): 3.6 min on 16 vCPUs (AMD EPYC)."]}}